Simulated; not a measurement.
{"formula": "ZrCrFe", "space_group": "C2/m", "property": "magnetic ground state among collinear orders", "method": {"name": "r²SCAN", "program": "dft", "known_error": "On metals of V to Ni other than oxides and halides in our tests, it told rightly whether a magnet has a net moment or is an antiferromagnet in 82 of 96, made strong magnets' net moments 14% too large on average, and gave moments to 13 of 22 that have no magnetic order. Its competing phases and elements may have used any of our builds. Put on one zero, their energies agreed within 0.13 meV per atom in nine of ten, but about one magnetic run in fifty ended in another state."}, "notes": ["The moments are spins alone, and a site's is that within a sphere whose radius is about 0.4 of its atom's shortest bond.", "A label such as Cr2 counts that element's sites, in the structure's order.", "The polarisation is averaged over about 0.1 eV.", "Moments that are too large can reverse the polarisation's sign, as they do in iron.", "r²SCAN puts the magnetic metals Cr, Fe and Co too low in energy beside many of their compounds, so one that has been made can seem unstable, most of all where that element is among its competing phases.", "In our tests r²SCAN made most magnetic metals' net moments too large, a few by over half. A weak moment can be several times too large, and even a large one may not be real."], "caution": "Some of these results are doubtful; see the notes after them.", "structure": {"cell": {"a": 8.623, "b": 5.094, "c": 5.041, "beta": 122.32}, "sites": [["Zr", "4i", 0.3761, 0, 0.6273], ["Cr", "2a", 0, 0, 0], ["Cr", "2c", 0, 0, 0.5], ["Fe", "4e", 0.25, 0.25, 0]], "relaxed_in": "r²SCAN", "starting_structure": "a calculated one from the Alexandria database"}, "values": {"magnetic_order": "ferrimagnetic", "kind_of_order_is_decided_in_this_method": true, "net_moment_μB_per_formula_unit": 1.8, "magnetisation_T": 0.45, "site_moments_μB": {"Zr": -0.34, "Cr2": 2.39, "Cr1": -2.29, "Fe": 2.46}, "spin_polarisation_at_fermi_level_percent": 26, "list_of_orders": [{"order": "the ground state's order (spins opposed in all of the Cr–Cr pairs at 2.52 Å, none of the Fe–Fe pairs at 2.55 Å, half of the Cr–Fe pairs at 2.56 Å and none of the Fe–Fe pairs at 4.44 Å)", "energy_meV_per_magnetic_atom": -113}, {"order": "spins opposed in all of the Cr–Cr pairs at 2.52 Å, all of the Fe–Fe pairs at 2.55 Å, half of the Cr–Fe pairs at 2.56 Å and all of the Fe–Fe pairs at 4.44 Å", "energy_meV_per_magnetic_atom": -15.3}, {"order": "parallel spins on Cr and Fe with Zr opposed (0.9 μB on Cr)", "energy_meV_per_magnetic_atom": 0}, {"order": "Cr opposed to Fe (spins opposed in none of the Cr–Cr pairs at 2.52 Å, none of the Fe–Fe pairs at 2.55 Å, all of the Cr–Fe pairs at 2.56 Å and none of the Fe–Fe pairs at 4.44 Å)", "energy_meV_per_magnetic_atom": 17.0}]}, "ground_state": {"method": "r²SCAN", "program": "dft", "energy_above_hull_meV_per_atom": 107}, "notes_on_the_results": {"notes": ["By their coarse meshes of k-points, the list's energies can be several meV off.", "The crystal's relaxation began in space group Imma with 6 atoms in the primitive cell, and didn't keep that symmetry.", "Spins are opposed in all of the Cr1–Fe pairs at 2.50 Å and in all of the Cr1–Cr2 pairs at 2.52 Å.", "This is the lowest state found from 28 collinear starts. The list's distances and energies, per Cr or Fe atom, are from rougher runs with fewer k-points, on one structure from earlier in the search, far from the final one. With the two compared states relaxed and with the full k-points, this state lies 106 meV per Cr or Fe atom below parallel spins. The list leaves out further states, from +11.8 up."]}}